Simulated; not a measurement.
{"material": "amorphous SiO₂/largely crystalline HfO₂ with an oxide layer of 50% Mo and 50% Ta", "family": "dipole layers between amorphous silica and largely crystalline hafnia", "design": {"dopant": "Mo", "codopant": "Ta", "share": 50}, "added_cations_1e14_per_cm2": {"Mo": 3.63, "Ta": 3.63}, "method": "Learned potentials made this structure. NEP89 quenched the two films, and PET-MAD relaxed them, and then, with every mass set to 25 u, melted the middle of the stack at 5000 K, held it at 3200 K for 4.5 ps, cooled it to 1400 K in 9 ps and then to 100 K, and relaxed it. r²SCAN at 500 eV (PAW, Γ point, dipole correction) then relaxed it for up to 12 steps, towards 0.12 eV/Å. Atoms tagged 0 stayed where the potentials put them, and those tagged 2 moved as one body. The undoped stacks' and crystalline oxides' values were calculated beforehand in the DFT code, with the same PAW files. A threshold shift is the vacuum step of a blank, which is the same stack with a layer of HfO₂, less this stack's.", "check_against_measurements": "This method missed its check: for six elements, differences between mean shifts were 0.32 V off, where 0.25 was allowed and predicting no change gives 0.44. That supports a large change's direction, and not its size. The other quantities are unchecked. No measured shift was compared for Mo.", "limits": "There is no silicon channel, gate metal or fixed charge, and the layer was put at the interface by hand. The potentials have no explicit long-range electrostatics. PET-MAD's energies favour large dipoles more than r²SCAN's do, so it probably exaggerates differences between layers. The slab's free faces can set its gap. The melt's height is fixed by an assumed volume for each oxide, which the added thickness mostly repeats.", "note": "This is one small glass. Its step scatters from glass to glass by 0.6 to 1.2 V, depending on the layer, so only the mean of many is a prediction. A state's shares are as the DFT code divides it among the atoms, and another division would give other shares.", "zero_of_the_shifts": "The blank only adds HfO₂ to HfO₂, which should shift nothing, yet its vacuum step lies 0.26 ± 0.05 V from that of the stack with no layer, for an unknown cause. So the zero of these shifts is unsure by about that much, and those from the blank were mostly more negative than the measured ones.", "threshold_shift_of_all_cells_V": {"mean": -0.344, "standard_error": 0.074, "cells": 125, "mean_from_the_stack_with_no_layer": -0.078}, "r2SCAN": {"vacuum_step_hafnia_less_silica_eV": -1.474, "slab_gap_eV": 2.245, "highest_filled_state_shares": {"O": 0.92, "Si": 0.0, "Hf": 0.03, "Ta": 0.02, "Mo": 0.03}, "lowest_empty_state_shares": {"O": 0.39, "Si": 0.0, "Hf": 0.03, "Ta": 0.0, "Mo": 0.57}, "threshold_shift_V": 0.085, "largest_force_left_eV_per_angstrom": 0.11, "dopants": {"Mo": {"effective_coordination_number": 4.24, "oxygen_bond_angstrom": 1.8, "share_of_its_oxygens_on_Si": 0.0, "share_of_its_oxygens_on_Hf": 0.65}, "Ta": {"effective_coordination_number": 5.06, "oxygen_bond_angstrom": 1.925, "share_of_its_oxygens_on_Si": 0.33, "share_of_its_oxygens_on_Hf": 0.52}}, "Si_O_Si_bridges": 44, "oxygens_on_one_Si": 8, "O_O_bonds": 0}, "structure_from_the_learned_potentials": {"cell_angstrom": [10.5, 10.5, 30.0], "elements": "O O O Si O O Si Si O O O O O O Si O O Si Si O O O Si O O Si Si Si Si O O O Si Si O O O O O O O O O Si O Si O O O O O O Si Si Si O Si O Si O Si O O Si O Si Si O O O O O O O Hf O O O Hf O O O Hf O O O O Hf Hf Hf O Hf Hf Hf O Hf Hf O Hf O Hf Hf O O O Hf Hf O O O O O Hf O O O Hf O O O Hf Hf O Hf O Hf Hf O O O O O O O O O Hf O O O O O O O O O O O O O Ta O O O O O O O O O O O O Ta O O Ta O Mo Mo Ta Mo Mo O", "tags": "001010111011001110000110000011110101011110001100110011000111111100001100212122211211121222112121112111212212211112122212222121111112221122221212111111111111111111111111111111", "positions_angstrom": [[1.993, 1.491, 8.677], [4.124, 2.274, 7.281], [0.879, 9.073, 12.39], [9.264, 4.665, 5.756], [9.409, 9.648, 10.672], [5.684, 2.677, 5.249], [6.184, 9.352, 8.371], [4.621, 4.135, 10.39], [7.798, 1.119, 9.984], [8.797, 4.752, 7.311], [4.863, 9.041, 11.906], [0.745, 5.774, 9.559], [2.145, 7.383, 7.741], [10.11, 0.345, 8.433], [6.094, 6.389, 9.274], [7.357, 8.898, 12.429], [3.415, 3.39, 9.629], [0.971, 0.713, 7.67], [4.201, 2.12, 5.675], [4.209, 0.537, 5.313], [8.827, 8.846, 5.766], [1.134, 0.697, 13.965], [9.356, 0.568, 9.896], [0.707, 1.694, 6.387], [6.186, 9.282, 5.745], [2.077, 8.446, 6.508], [9.853, 7.606, 6.076], [4.667, 9.713, 6.134], [2.51, 1.472, 13.722], [5.666, 10.175, 14.111], [5.911, 3.108, 10.323], [6.935, 5.111, 8.761], [0.854, 7.152, 8.705], [9.338, 3.099, 10.995], [7.365, 2.613, 7.38], [8.343, 3.173, 16.353], [4.688, 10.034, 7.722], [6.315, 9.555, 9.944], [9.927, 7.066, 11.444], [0.968, 8.341, 9.817], [6.398, 7.781, 18.038], [10.065, 7.369, 7.702], [2.804, 2.816, 5.102], [7.881, 3.848, 8.298], [3.471, 0.591, 12.775], [6.868, 1.981, 11.042], [1.689, 9.894, 7.113], [1.978, 3.761, 7.379], [10.167, 4.349, 11.563], [4.721, 5.592, 9.656], [3.549, 8.567, 5.833], [7.71, 10.076, 7.769], [0.478, 9.735, 13.818], [0.354, 5.754, 11.153], [2.926, 2.761, 8.248], [8.186, 3.61, 5.083], [1.425, 3.113, 5.993], [6.065, 7.676, 8.224], [6.291, 8.583, 11.252], [9.694, 3.038, 19.373], [4.94, 10.47, 12.697], [10.172, 1.715, 10.764], [5.938, 1.035, 11.942], [0.025, 8.562, 11.12], [9.304, 6.249, 5.34], [7.235, 2.443, 5.758], [7.643, 9.903, 6.159], [7.726, 0.898, 5.467], [8.83, 3.484, 9.51], [1.697, 5.863, 12.068], [0.268, 4.088, 5.423], [0.856, 7.983, 5.524], [8.258, 4.803, 24.864], [8.253, 5.964, 16.397], [1.714, 3.05, 24.488], [6.023, 4.582, 17.711], [8.256, 1.303, 24.86], [0.242, 10.051, 23.103], [9.629, 8.3, 23.39], [4.14, 1.218, 21.22], [2.744, 3.712, 16.732], [0.24, 3.052, 23.101], [2.808, 6.678, 20.62], [1.496, 4.382, 20.504], [9.288, 4.9, 21.217], [2.965, 10.058, 22.905], [4.159, 8.336, 21.292], [1.715, 10.051, 24.491], [1.715, 6.549, 24.484], [6.965, 6.55, 24.492], [4.778, 1.559, 17.521], [1.561, 8.671, 16.902], [4.381, 8.303, 23.387], [2.743, 9.997, 20.776], [3.009, 8.303, 24.857], [7.941, 10.076, 20.855], [7.709, 6.451, 20.857], [3.592, 5.376, 18.781], [6.961, 3.05, 24.489], [0.92, 8.834, 15.08], [8.225, 2.974, 20.814], [0.23, 1.174, 19.474], [0.566, 1.302, 24.917], [0.968, 4.807, 14.637], [3.009, 4.8, 24.855], [9.628, 1.301, 23.389], [8.214, 7.814, 17.26], [5.818, 8.304, 24.917], [5.491, 3.05, 23.099], [6.799, 8.297, 20.963], [9.431, 1.294, 21.268], [0.436, 4.905, 17.382], [5.454, 1.167, 19.456], [2.967, 6.552, 22.901], [6.902, 4.463, 20.408], [5.493, 6.552, 23.102], [4.376, 1.3, 23.389], [0.568, 4.804, 24.914], [8.063, 9.896, 17.304], [8.216, 10.051, 22.906], [6.964, 10.051, 24.489], [9.627, 4.801, 23.389], [8.259, 8.301, 24.862], [2.822, 2.92, 20.767], [0.568, 8.298, 24.915], [0.044, 8.329, 19.764], [10.453, 4.966, 19.405], [7.738, 0.878, 15.265], [3.423, 5.26, 14.654], [1.585, 8.315, 21.169], [2.083, 2.082, 18.712], [8.215, 6.551, 22.906], [0.243, 6.55, 23.095], [5.816, 4.801, 24.914], [9.385, 10.071, 19.5], [1.578, 1.25, 21.026], [4.38, 4.801, 23.385], [5.815, 1.3, 24.915], [2.962, 3.046, 22.902], [3.007, 1.302, 24.865], [4.008, 4.856, 21.217], [8.213, 3.054, 22.905], [9.261, 8.238, 21.311], [5.495, 10.052, 23.096], [9.387, 9.946, 13.805], [6.563, 9.998, 19.335], [10.237, 8.248, 17.612], [4.212, 4.423, 11.938], [2.158, 2.88, 13.0], [7.654, 8.298, 15.347], [2.732, 4.663, 13.105], [1.115, 6.63, 19.428], [1.35, 9.84, 19.147], [6.53, 7.076, 10.701], [4.604, 3.072, 19.617], [3.563, 7.746, 19.02], [8.01, 2.792, 11.9], [10.045, 1.209, 17.361], [2.25, 6.813, 16.537], [6.892, 1.441, 20.934], [7.324, 1.81, 18.337], [5.679, 6.444, 20.05], [3.245, 1.82, 15.099], [7.548, 9.682, 14.184], [2.495, 10.42, 16.828], [6.43, 4.452, 14.784], [3.052, 1.69, 17.012], [4.166, 10.096, 19.306], [8.307, 1.102, 16.996], [1.771, 5.094, 16.165], [5.323, 8.425, 19.499], [7.234, 4.508, 16.257], [5.119, 4.817, 19.328], [8.882, 6.644, 19.193]]}, "structure_after_r2SCAN": {"cell_angstrom": [10.5, 10.5, 30.0], "elements": "O O O Si O O Si Si O O O O O O Si O O Si Si O O O Si O O Si Si Si Si O O O Si Si O O O O O O O O O Si O Si O O O O O O Si Si Si O Si O Si O Si O O Si O Si Si O O O O O O O Hf O O O Hf O O O Hf O O O O Hf Hf Hf O Hf Hf Hf O Hf Hf O Hf O Hf Hf O O O Hf Hf O O O O O Hf O O O Hf O O O Hf Hf O Hf O Hf Hf O O O O O O O O O Hf O O O O O O O O O O O O O Ta O O O O O O O O O O O O Ta O O Ta O Mo Mo Ta Mo Mo O", "tags": "001010111011001110000110000011110101011110001100110011000111111100001100212122211211121222112121112111212212211112122212222121111112221122221212111111111111111111111111111111", "positions_angstrom": [[1.993, 1.491, 8.677], [4.124, 2.274, 7.281], [0.862, 9.079, 12.364], [9.264, 4.665, 5.756], [9.38, 9.635, 10.657], [5.684, 2.677, 5.249], [6.187, 9.347, 8.363], [4.612, 4.145, 10.366], [7.784, 1.116, 9.967], [8.797, 4.752, 7.311], [4.858, 9.01, 11.875], [0.762, 5.781, 9.576], [2.145, 7.383, 7.741], [10.11, 0.345, 8.433], [6.079, 6.38, 9.238], [7.352, 8.818, 12.417], [3.402, 3.379, 9.638], [0.971, 0.713, 7.67], [4.201, 2.12, 5.675], [4.209, 0.537, 5.313], [8.827, 8.846, 5.766], [1.123, 0.7, 13.932], [9.343, 0.562, 9.887], [0.707, 1.694, 6.387], [6.186, 9.282, 5.745], [2.077, 8.446, 6.508], [9.853, 7.606, 6.076], [4.667, 9.713, 6.134], [2.527, 1.439, 13.706], [5.68, 10.131, 14.078], [5.9, 3.113, 10.315], [6.943, 5.109, 8.758], [0.854, 7.152, 8.705], [9.325, 3.09, 10.993], [7.365, 2.613, 7.38], [8.452, 2.979, 16.377], [4.688, 10.034, 7.722], [6.335, 9.527, 9.938], [9.921, 7.061, 11.439], [0.955, 8.349, 9.805], [6.515, 7.572, 18.049], [10.065, 7.369, 7.702], [2.804, 2.816, 5.102], [7.881, 3.848, 8.298], [3.47, 0.533, 12.766], [6.853, 1.978, 11.022], [1.689, 9.894, 7.113], [1.978, 3.761, 7.379], [10.154, 4.342, 11.561], [4.7, 5.573, 9.572], [3.549, 8.567, 5.833], [7.71, 10.076, 7.769], [0.456, 9.741, 13.786], [0.355, 5.747, 11.165], [2.926, 2.761, 8.248], [8.186, 3.61, 5.083], [1.425, 3.113, 5.993], [6.069, 7.673, 8.199], [6.286, 8.542, 11.233], [9.839, 2.802, 19.411], [4.947, 10.437, 12.668], [10.151, 1.701, 10.772], [5.927, 1.016, 11.914], [0.006, 8.559, 11.099], [9.304, 6.249, 5.34], [7.235, 2.443, 5.758], [7.643, 9.903, 6.159], [7.726, 0.898, 5.467], [8.831, 3.477, 9.506], [1.672, 5.848, 12.114], [0.268, 4.088, 5.423], [0.856, 7.983, 5.524], [8.369, 4.551, 24.891], [8.344, 5.806, 16.339], [1.825, 2.798, 24.515], [6.19, 4.359, 17.764], [8.366, 1.052, 24.887], [0.353, 9.8, 23.13], [9.74, 8.049, 23.416], [4.253, 0.972, 21.242], [2.909, 3.622, 16.757], [0.351, 2.801, 23.128], [2.914, 6.423, 20.649], [1.65, 4.189, 20.556], [9.414, 4.661, 21.24], [3.076, 9.806, 22.932], [4.28, 8.089, 21.327], [1.825, 9.799, 24.517], [1.826, 6.298, 24.511], [7.076, 6.299, 24.519], [4.872, 1.332, 17.526], [1.57, 8.597, 16.847], [4.491, 8.051, 23.413], [2.86, 9.751, 20.793], [3.12, 8.051, 24.883], [8.055, 9.849, 20.882], [7.857, 6.223, 20.879], [3.744, 5.133, 18.82], [7.072, 2.798, 24.516], [0.895, 8.818, 15.041], [8.351, 2.731, 20.842], [0.347, 0.94, 19.479], [0.676, 1.05, 24.943], [1.058, 4.669, 14.691], [3.12, 4.548, 24.881], [9.739, 1.049, 23.416], [8.294, 7.647, 17.211], [5.928, 8.053, 24.944], [5.601, 2.798, 23.125], [6.924, 8.067, 21.002], [9.548, 1.05, 21.293], [0.569, 4.721, 17.416], [5.559, 0.931, 19.467], [3.078, 6.301, 22.927], [7.01, 4.204, 20.471], [5.604, 6.301, 23.129], [4.487, 1.048, 23.416], [0.678, 4.552, 24.941], [8.154, 9.722, 17.352], [8.327, 9.8, 22.932], [7.074, 9.799, 24.515], [9.737, 4.55, 23.416], [8.37, 8.049, 24.889], [2.951, 2.69, 20.785], [0.678, 8.047, 24.942], [0.16, 8.086, 19.767], [10.59, 4.736, 19.44], [7.713, 0.722, 15.349], [3.493, 5.228, 14.659], [1.698, 8.088, 21.175], [2.187, 1.917, 18.722], [8.326, 6.299, 22.933], [0.354, 6.299, 23.122], [5.927, 4.549, 24.94], [9.504, 9.838, 19.534], [1.701, 1.011, 21.017], [4.49, 4.549, 23.411], [5.925, 1.049, 24.942], [3.072, 2.795, 22.928], [3.118, 1.051, 24.891], [4.166, 4.613, 21.253], [8.323, 2.803, 22.931], [9.383, 7.972, 21.326], [5.606, 9.8, 23.123], [9.363, 9.946, 13.772], [6.68, 9.774, 19.37], [10.302, 8.063, 17.606], [4.228, 4.482, 11.908], [2.249, 2.86, 12.983], [7.684, 8.196, 15.338], [2.769, 4.658, 13.117], [1.234, 6.396, 19.453], [1.472, 9.601, 19.126], [6.488, 7.034, 10.684], [4.715, 2.827, 19.629], [3.71, 7.473, 19.082], [7.99, 2.787, 11.889], [10.148, 1.0, 17.376], [2.269, 6.739, 16.55], [7.009, 1.208, 20.951], [7.424, 1.625, 18.385], [5.849, 6.209, 20.053], [3.267, 1.724, 15.097], [7.545, 9.59, 14.182], [2.53, 10.331, 16.82], [6.499, 4.244, 14.834], [3.155, 1.577, 17.015], [4.28, 9.85, 19.32], [8.395, 0.929, 17.036], [1.886, 4.981, 16.199], [5.456, 8.188, 19.539], [7.352, 4.325, 16.276], [5.269, 4.58, 19.377], [9.011, 6.401, 19.209]]}, "run_times": ["melt and quench of 2 cells with the learned potential PET-MAD, 64 runs (174 atoms): 3,138 to 5,772 s each on 4 vCPUs (AMD EPYC, Intel Xeon).", "r²SCAN relaxation, 128 runs (174 atoms): 139 to 947 s each on 16 vCPUs (AMD EPYC, Intel Xeon).", "HSE06 single point, 4 runs (174 atoms): 534 to 1,585 s each on 16 vCPUs (AMD EPYC, Intel Xeon)."]}